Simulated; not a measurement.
{"formula": "YCuSi", "space_group": "I4_1md", "property": "optical response and colour of a metal", "method": {"name": "r²SCAN", "program": "dft", "known_error": "In our tests on 21 metals, its reflectance near 633 nm missed the measured one by 4 percentage points in the median, but by 19 to 28 in copper, TiN and AuAl₂, and in an earlier test by 38 in VN."}, "notes": ["The spectrum is that of independent particles, without local fields or spin–orbit coupling. The free electrons' damping isn't calculated, but taken as 0.1 eV. The transitions between bands are smeared by 0.1 eV, and their lifetimes, which would smooth peaks and dips, are left out.", "A reflectance is a flat surface's at normal incidence, and the colour is that of its mirror reflection in daylight. They and ε are means over polarisations. The film is free-standing and has that mean ε, and the sunlight is AM1.5G. The sphere is far smaller than the wavelength, and a value for a range is a mean over photon energy. The dip is the lowest clear local minimum from 390 to 750 nm, and its place is only rough.", "r²SCAN puts the filled d bands of Cu too high, so any transitions from them begin too low, in a true metal by some tenths of an eV.", "The lowest plasmon is taken as the first energy at which ε₁ rises through zero with an ε₂ under 2, or under 5 if that zero is sharp. The strongest peak of energy loss can lie far higher. Over 8 eV ε₁ often grazes zero, so the plasmon can be many eV wide, and another zero could have counted. Its energy hasn't been tested against measurement."], "structure": {"cell": {"a": 4.026, "c": 13.886}, "sites": [["Y", "4a", 0, 0, 0], ["Cu", "4a", 0, 0, 0.4153], ["Si", "4a", 0, 0, 0.5835]], "relaxed_in": "r²SCAN", "starting_structure": "a calculated one from the Alexandria database"}, "values": {"unscreened_plasma_energy_of_free_electrons_eV": 4.16, "least_unscreened_plasma_energy_over_polarisations_eV": 4.1, "polarisation_of_plasmon_and_onset": "none, as they are those of the mean ε", "lowest_plasmon_eV": 14.89, "interband_onset_eV": null, "reflectance_percent": {"450 nm": 24, "550 nm": 44, "633 nm": 58, "650 nm": 61}, "permittivity_at_633_nm": {"ε1": -5.3, "ε2": 7.5}, "dip_in_reflectance": {"wavelength_nm": 440, "reflectance_percent": 24}, "interband_ε2": {"0.5 eV": 24, "0.75 eV": 21, "1 eV": 37, "1.25 eV": 34, "1.5 eV": 20, "2 eV": 7.0, "3 eV": 6.0, "5 eV": 9.7}, "plasmonic_quality_−ε1/ε2_at_633_nm": 0.71, "colour_CIELAB": {"L*": 72, "a*": 6, "b*": 25, "C*": 26}, "sunlight_absorbed_by_an_opaque_piece_percent": 45, "daylight_through_a_10_nm_film_percent": 52, "width_of_hyperbolic_range_eV": 0.0, "absorption_of_a_small_sphere_in_water_um2_per_um3": {"400 to 700 nm": 27, "700 to 1350 nm": 5.7}, "mean_interband_ε2_from_800_to_2500_nm": 28}, "ground_state": {"method": "r²SCAN", "program": "dft", "energy_above_hull_meV_per_atom": 32, "magnetic_order": "none"}, "notes_on_the_results": {"notes": ["The free electrons' plasma energy is 4.16 eV (4.1 across c and 4.3 along c). The mean ε₁ first rises through zero at 0.78 eV, but with an ε₂ of 26 that is too damped to count as a plasmon. The lowest zero that is sharp, or has little loss, is the plasmon at 14.89 eV.", "Up to 8 eV, the mean ε₂ of the transitions between bands has local peaks of 38 at 1.1 eV and 11 at 4.2 eV. It is already over 1 at 0.3 eV, the lowest energy that is looked at, so no onset is given. A clear window, in which it stays under 1 just above the plasmon, is looked for only where the plasmon lies under 5 eV.", "At 633 nm, by axis, ε is −3.2 + 8.8i across c and −9.6 + 5.1i along c. Depending on the polarisation, it reflects 49% across c and 76% along c, a contrast of 27 points.", "Between 0.5 and 5 eV, a small sphere of it in water absorbs with its most prominent peak at 2.30 eV, where its cross-section for each volume is 37 μm² per μm³ and ε is −2.3 + 4.2i for the polarisation that absorbs most. By 5 eV that cross-section has risen further, to 47. The sphere's plasmon needs ε₁ near −3.5 and a small ε₂.", "From 5.02 eV to 5.33 eV, ε₁ is negative for one polarisation and positive for another, and that is the widest of several such stretches. But to count as hyperbolic it has to be larger in size than ε₂ in both, and no such range is 0.05 eV wide. Within that stretch it comes nearest at 5.19 eV, where ε is 0.61 + 9.3i across c and −0.68 + 10i along c.", "The remaining notes are on the crystal's structure and ground state.", "The crystal lies 32 meV per atom above another structure of this formula, a measured one (COD 1542223) in space group P6_3/mmc."]}, "run_times": {"this_property": ["r²SCAN single point with independent-particle optics (6 atoms, 512 k-points, 80 bands, k·p interpolation between the k-points): 62 s on 4 vCPUs (Intel Xeon)."]}}